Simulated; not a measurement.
{"formula": "Cu3In3O8", "space_group": "P2_1/c", "property": "magnetic ordering temperature, exchange couplings and magnons", "method": {"name": "r²SCAN linear response, with a classical Monte Carlo", "program": "The DFT code and UppASD 6.0.2", "known_error": "On insulators it came within a fifth of the measured ordering temperature for 10 of 16 in our first test, but within a quarter for only 3 of 11 in a second, where it gave 0.5 to 5 times the measured one."}, "notes": ["The spins are turned slightly, with all the electrons free to relax, and the energy is mapped on E = −Σ J e·e over pairs of unit vectors, so a positive J favours parallel spins.", "The magnons are from linear spin-wave theory without anisotropy.", "The response is on a k-mesh of 54 points, with 572 empty bands and a smearing of 0.05 eV.", "The Curie–Weiss temperature is much rougher than an ordering temperature, and can have the wrong sign where couplings compete.", "A coupling's neighbours are the number of such pairs that an atom of its first site has, on average.", "With the same couplings, quantum spins S would have mean-field and Curie–Weiss temperatures (S + 1)/S times as large as these classical ones.", "On Cu, r²SCAN's magnons are probably too high, as Sr₂CuO₂Cl₂'s are by over half.", "An element's sites are numbered as they come in the structure.", "The remaining notes are on the crystal's structure and ground state.", "r²SCAN can choose the wrong magnetic order, or give one to a crystal that really has none."], "caution": "The crystal's structure or ground state is in some doubt; see the notes after the results.", "values": {"neel_temperature_K": 68, "mean_field_temperature_K": 122, "curie_weiss_temperature_K": -75, "model_keeps_the_order": true, "magnon_bandwidth_meV": 95, "fastest_magnon_speed_km_per_s": 32, "slowest_magnon_speed_km_per_s": 15, "mean_spins_with_what_they_induce_μB": {"Cu2": 0.82}, "chief_couplings": [{"pair": "Cu2–Cu2", "distance_Å": 3.17, "neighbours": 2, "spins": "opposed", "J_meV": -11.4}, {"pair": "Cu2–Cu2", "distance_Å": 3.88, "neighbours": 1, "spins": "parallel", "J_meV": -0.5}, {"pair": "Cu2–Cu2", "distance_Å": 5.76, "neighbours": 2, "spins": "opposed", "J_meV": -0.6}, {"pair": "Cu2–Cu2", "distance_Å": 5.89, "neighbours": 2, "spins": "parallel", "J_meV": 0.7}, {"pair": "Cu2–Cu2", "distance_Å": 5.89, "neighbours": 2, "spins": "parallel", "J_meV": 0.2}, {"pair": "Cu2–Cu2", "distance_Å": 6.11, "neighbours": 2, "spins": "opposed", "J_meV": -0.6}, {"pair": "Cu2–Cu2", "distance_Å": 6.2, "neighbours": 1, "spins": "parallel", "J_meV": 2.7}, {"pair": "Cu2–Cu2", "distance_Å": 6.92, "neighbours": 1, "spins": "parallel", "J_meV": 2.4}]}, "structure": {"cell": {"a": 6.11, "b": 10.066, "c": 5.894, "beta": 110.75}, "sites": [["Cu", "2a", 0, 0, 0], ["Cu", "4e", 0.0242, 0.1922, 0.4954], ["In", "2d", 0.5, 0, 0.5], ["In", "4e", 0.4496, 0.6671, 0.477], ["O", "4e", 0.0197, 0.6511, 0.3353], ["O", "4e", 0.2975, 0.6561, 0.0792], ["O", "4e", 0.3227, 0.0128, 0.1031], ["O", "4e", 0.3522, 0.1724, 0.6242]], "relaxed_in": "r²SCAN", "starting_structure": "a calculated one from the Materials Project"}, "ground_state": {"method": "r²SCAN", "program": "dft", "energy_above_hull_meV_per_atom": 32, "magnetic_order": "antiferromagnetic"}, "notes_on_the_results": {"notes": ["In this calculation it is an insulator.", "All of one atom's couplings add up to: Cu2 +31.6 meV. In such a sum each counts as positive where it favours this order. The model fades them out between 7 and 14 Å, and each sum is of the faded ones, though the chief couplings are given whole. In the model, parallel spins lie 26 meV per spin above this order, with the structure held.", "In the model this order is stable against every small turn, so no spiral, canting or other order lies lower.", "The remaining notes are on the crystal's structure and ground state.", "Without a U, the gap in r²SCAN of a compound with moments on an open d shell can be several times too narrow."]}, "run_times": {"this_property": ["r²SCAN single point (56 atoms, 24 k-points, spin-polarised, light settings): 28 s on 16 vCPUs (AMD EPYC).", "r²SCAN single point with exchange couplings (56 atoms, 54 k-points, spin-polarised): 71 min on 32 vCPUs (Intel Xeon).", "UppASD, classical Heisenberg Monte Carlo temperature scan with the model's ground state and spin waves (8 spins and 540 couplings per cell, supercells of some thousands of spins): 26 s on 16 vCPUs (Intel Xeon).", "Together these used 38 vCPU-hours."]}}